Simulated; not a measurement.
{"formula": "RhPdAuBi", "space_group": "F-43m", "property": "relaxed structure and formation energy", "method": {"name": "r²SCAN", "program": "dft", "known_error": "On compounds other than oxides and halides in our tests, it missed measured formation enthalpies by 0.06 eV per atom and volumes by 1.6% on average. Its competing phases and elements may have used any of our builds. Put on one zero, their energies agreed within 0.13 meV per atom in nine of ten, but about one magnetic run in fifty ended in another state."}, "notes": ["A learned potential took the relaxation's first steps, and DFT finished it. No distortion of lower symmetry was looked for, except any that an order of spins or orbitals brings, so the crystal may be unstable against one.", "The values with spin–orbit coupling rest on a further run, with no atom moved. All the others leave it out. In our tests on four compounds of Pb, formation energies lay 0.12 eV per atom below measured enthalpies on average without the coupling, and 0.03 below with it.", "The hull is built from a list of measured and predicted phases of these elements, in the same method. Most of those were relaxed by a learned potential and then loosely by DFT, which in a few left the potential's cell as it was.", "In our tests the cohesive energies of 22 transition metals missed by 0.4 eV per atom on average, and a compound carries its elements' errors in proportion.", "Without spin–orbit coupling, which lowers free atoms of Tl, Pb, Bi and Po, the cohesive energy is too high.", "The states at the Fermi level are averaged over about 0.1 eV.", "Our list of phases has no other structure of this formula, so none was compared."], "structure": {"cell": {"a": 6.57}, "sites": [["Rh", "4a", 0, 0, 0], ["Pd", "4b", 0.5, 0.5, 0.5], ["Au", "4c", 0.25, 0.25, 0.25], ["Bi", "4d", 0.75, 0.75, 0.75]], "relaxed_in": "r²SCAN", "before_relaxation": {"source": "a calculated one from the Alexandria database", "space_group": "F-43m", "cell": {"a": 6.633}, "sites": [["Rh", "4a", 0, 0, 0], ["Pd", "4b", 0.5, 0.5, 0.5], ["Au", "4c", 0.25, 0.25, 0.25], ["Bi", "4d", 0.75, 0.75, 0.75]]}}, "values": {"formation_energy_eV_per_atom": -0.045, "energy_above_hull_meV_per_atom": 118, "cohesive_energy_eV_per_atom": 3.86, "band_gap_eV": 0.0, "states_at_fermi_level_per_eV_per_atom": 0.74, "unenhanced_sommerfeld_coefficient_mJ_per_K2_per_mol_of_atoms": 1.75, "density_g_per_cm3": 14.41, "volume_Å3_per_atom": 17.73, "magnetic_order": "none", "formation_energy_with_spin_orbit_eV_per_atom": 0.013, "band_gap_with_spin_orbit_eV": 0.0, "states_at_fermi_level_with_spin_orbit_per_eV_per_atom": 0.77, "dimensions_of_bonding": 3, "is_polar": false, "nearest_neighbours_Å": {"Pd–Au": 2.85, "Rh–Au": 2.85, "Rh–Bi": 2.85}, "neighbours": {"Rh": "4 Au at 2.85 Å, 4 Bi at 2.85 Å and 6 Pd at 3.29 Å", "Pd": "4 Au at 2.85 Å, 4 Bi at 2.85 Å and 6 Rh at 3.29 Å", "Au": "4 Rh at 2.85 Å, 4 Pd at 2.85 Å and 6 Bi at 3.29 Å", "Bi": "4 Rh at 2.85 Å, 4 Pd at 2.85 Å and 6 Au at 3.29 Å"}, "lowest_mixture_of_other_formulas": [{"formula": "Pd3Au8", "space_group": "C2/m", "share_of_atoms": 0.344, "formation_energy_eV_per_atom": -0.099, "structure_is_from": "Alexandria"}, {"formula": "PdBi", "space_group": "P6_3/mmc", "share_of_atoms": 0.312, "formation_energy_eV_per_atom": -0.298, "structure_is_from": "the Materials Project"}, {"formula": "RhBi", "space_group": "P6_3/mmc", "share_of_atoms": 0.188, "formation_energy_eV_per_atom": -0.192, "structure_is_from": "the Materials Project"}, {"formula": "Rh", "share_of_atoms": 0.156}], "energy_above_that_mixture_meV_per_atom": 118}, "notes_on_the_results": {"notes": ["The formation energy is relative to fcc Rh, fcc Pd (ferromagnetic in r²SCAN, unlike the real metal; the moments lower that metal by about 10 meV per Pd atom), fcc Au and rhombohedral Bi.", "No lower state came from starting with parallel or opposed spins."]}, "run_times": {"relaxation_and_ground_state": ["The learned potential PET-MAD, first guess at the structure, which DFT may not use (4 atoms): 13 s on 4 vCPUs (Intel Xeon).", "r²SCAN single point, 13 runs: from 4 s (4 atoms, 432 k-points, light settings) to 20 s (8 atoms, 216 k-points, spin-polarised, light settings) on 4 vCPUs, summing to 2.5 min.", "r²SCAN relaxation, 2 runs (4 atoms): 9 s (8×8×8 k-mesh, 5 steps) and 13 s (14×14×14 k-mesh, 4 steps) on 4 vCPUs.", "r²SCAN single point with band energies (4 atoms, 9×9×9 k-mesh, bands at 108 k-points): 9 s on 4 vCPUs (AMD EPYC).", "r²SCAN single point with density of states (4 atoms, 2,000 k-points): 13 s on 4 vCPUs (AMD EPYC).", "r²SCAN+SOC single point with density of states (4 atoms, 2,000 k-points): 13 s on 16 vCPUs (AMD EPYC).", "Together these used 17 vCPU-minutes."]}}